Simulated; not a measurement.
{"material": "amorphous SiO₂/largely crystalline HfO₂ with an oxide layer of 50% Ba and 50% Te", "family": "dipole layers between amorphous silica and largely crystalline hafnia", "design": {"dopant": "Te", "codopant": "Ba", "share": 50}, "added_cations_1e14_per_cm2": {"Ba": 3.63, "Te": 3.63}, "method": "Learned potentials made this structure. NEP89 quenched the two films, and PET-MAD relaxed them, and then, with every mass set to 25 u, melted the middle of the stack at 5000 K, held it at 3200 K for 4.5 ps, cooled it to 1400 K in 9 ps and then to 100 K, and relaxed it. r²SCAN at 500 eV (PAW, Γ point, dipole correction) then relaxed it for up to 12 steps, towards 0.12 eV/Å. Atoms tagged 0 stayed where the potentials put them, and those tagged 2 moved as one body. The undoped stacks' and crystalline oxides' values were calculated beforehand in the DFT code, with the same PAW files. A threshold shift is the vacuum step of a blank, which is the same stack with a layer of HfO₂, less this stack's.", "check_against_measurements": "This method missed its check: for six elements, differences between mean shifts were 0.32 V off, where 0.25 was allowed and predicting no change gives 0.44. That supports a large change's direction, and not its size. The other quantities are unchecked. No measured shift was compared for Ba. No measured shift was compared for Te.", "limits": "There is no silicon channel, gate metal or fixed charge, and the layer was put at the interface by hand. The potentials have no explicit long-range electrostatics. PET-MAD's energies favour large dipoles more than r²SCAN's do, so it probably exaggerates differences between layers. The slab's free faces can set its gap. The melt's height is fixed by an assumed volume for each oxide, which the added thickness mostly repeats.", "note": "This is one small glass. Its step scatters from glass to glass by 0.6 to 1.2 V, depending on the layer, so only the mean of many is a prediction. A state's shares are as the DFT code divides it among the atoms, and another division would give other shares.", "zero_of_the_shifts": "The blank only adds HfO₂ to HfO₂, which should shift nothing, yet its vacuum step lies 0.26 ± 0.05 V from that of the stack with no layer, for an unknown cause. So the zero of these shifts is unsure by about that much, and those from the blank were mostly more negative than the measured ones.", "threshold_shift_of_all_cells_V": {"mean": -1.042, "standard_error": 0.08, "cells": 127, "mean_from_the_stack_with_no_layer": -0.766}, "r2SCAN": {"vacuum_step_hafnia_less_silica_eV": -1.053, "slab_gap_eV": 2.874, "highest_filled_state_shares": {"Si": 0.04, "O": 0.93, "Hf": 0.0, "Ba": 0.04, "Te": 0.0}, "lowest_empty_state_shares": {"Si": 0.01, "O": 0.47, "Hf": 0.04, "Ba": 0.01, "Te": 0.47}, "threshold_shift_V": -0.365, "largest_force_left_eV_per_angstrom": 0.27, "dopants": {"Ba": {"effective_coordination_number": 4.71, "oxygen_bond_angstrom": 2.63, "share_of_its_oxygens_on_Si": 0.48, "share_of_its_oxygens_on_Hf": 0.52}, "Te": {"effective_coordination_number": 2.99, "oxygen_bond_angstrom": 1.895, "share_of_its_oxygens_on_Si": 0.42, "share_of_its_oxygens_on_Hf": 0.33}}, "Si_O_Si_bridges": 42, "oxygens_on_one_Si": 13, "O_O_bonds": 0}, "structure_from_the_learned_potentials": {"cell_angstrom": [10.5, 10.5, 30.0], "elements": "Si O O Si Si Si Si O O Si Si O Si O O O O O O Si O O Si O O O O Si O Si O Si O O O O O O Si O O O Si O Si O Si Si O Si O Si Si O O Si O O O O O O O Si O Si O O O O O O O O O Hf Hf Hf O O O Hf O Hf O Hf O Hf Hf Hf O O O Hf O O Hf Hf O O Hf Hf O O O Hf O O Hf O O Hf O O O O O Hf Hf O O Hf O O Hf O O Hf Hf O O O O O O O O O O O Hf O O O Ba O Te O Te O O O O Ba Ba O O Te O Te O Ba O O", "tags": "00011000001101010111011001100101111101110100111110001101111001001010101012121222221222212211211211212121112211121121212211221222211121121121112211111111111111111111", "positions_angstrom": [[0.76, 0.581, 5.942], [4.452, 4.374, 8.108], [8.65, 3.185, 6.831], [3.298, 7.255, 17.225], [9.678, 6.013, 12.597], [4.683, 7.5, 6.641], [5.706, 1.906, 6.034], [0.191, 9.733, 6.649], [2.17, 0.05, 5.29], [8.631, 1.666, 6.242], [7.326, 6.268, 10.771], [2.959, 5.784, 9.67], [9.533, 9.768, 7.791], [6.412, 7.093, 11.829], [4.379, 6.017, 6.029], [8.563, 5.412, 13.692], [1.183, 1.844, 6.867], [0.092, 9.08, 11.504], [7.154, 3.885, 15.259], [6.492, 8.475, 12.651], [5.341, 3.475, 5.77], [5.102, 10.106, 9.721], [6.344, 3.694, 12.019], [3.704, 10.429, 7.544], [3.813, 7.754, 7.997], [3.911, 1.799, 9.383], [1.462, 7.872, 9.412], [9.352, 4.511, 7.435], [2.787, 3.875, 6.131], [3.302, 4.23, 9.264], [4.206, 8.718, 5.651], [9.624, 8.889, 12.772], [10.37, 10.012, 9.185], [5.763, 2.427, 11.216], [9.557, 3.316, 14.801], [6.168, 8.252, 14.251], [7.197, 1.58, 5.492], [8.866, 6.411, 11.249], [3.035, 7.404, 9.376], [7.74, 3.106, 12.723], [8.646, 0.603, 7.484], [3.289, 5.812, 16.438], [1.56, 3.396, 7.079], [2.054, 3.38, 8.624], [4.212, 2.104, 10.933], [4.306, 8.284, 16.388], [0.975, 9.261, 10.141], [8.252, 3.855, 14.047], [2.347, 10.048, 10.449], [7.62, 7.162, 7.79], [9.89, 1.242, 5.249], [4.726, 0.668, 8.575], [4.021, 9.758, 10.981], [4.134, 7.05, 18.611], [8.622, 8.436, 7.787], [0.467, 2.518, 14.414], [7.122, 6.858, 9.297], [5.224, 9.395, 12.198], [5.336, 4.292, 13.113], [9.582, 4.357, 9.031], [0.354, 4.46, 6.8], [0.522, 1.999, 12.958], [4.675, 0.869, 5.315], [4.265, 4.461, 6.484], [1.68, 3.515, 14.892], [3.661, 10.243, 5.919], [0.411, 5.076, 12.34], [8.454, 5.859, 7.206], [3.828, 0.813, 11.788], [5.608, 1.663, 7.651], [3.774, 8.059, 10.671], [6.298, 7.531, 6.903], [8.519, 4.796, 18.827], [6.552, 1.594, 24.749], [4.505, 3.455, 16.079], [5.114, 1.593, 23.223], [4.751, 1.923, 17.672], [10.37, 5.088, 23.219], [6.226, 10.342, 22.936], [8.997, 5.087, 24.687], [3.701, 6.848, 22.744], [10.364, 1.592, 23.22], [6.758, 2.669, 18.078], [5.112, 8.594, 23.229], [3.699, 10.346, 22.741], [7.7, 10.341, 24.321], [8.959, 3.332, 22.736], [3.656, 7.018, 20.584], [7.702, 6.84, 24.321], [7.703, 3.337, 24.319], [2.571, 1.395, 20.564], [2.576, 8.922, 20.31], [3.741, 8.598, 24.701], [0.406, 5.022, 19.329], [6.986, 4.07, 20.767], [8.952, 6.842, 22.737], [3.978, 10.412, 20.644], [9.029, 10.429, 20.462], [1.3, 8.593, 24.748], [1.767, 6.478, 19.986], [2.45, 6.842, 24.326], [8.705, 3.188, 20.592], [6.235, 3.341, 22.928], [10.242, 8.529, 21.069], [0.326, 1.375, 15.674], [3.715, 3.257, 20.66], [0.986, 3.34, 22.928], [6.558, 5.088, 24.749], [1.078, 1.722, 19.337], [1.92, 3.749, 19.838], [0.286, 10.332, 19.057], [2.451, 3.34, 24.322], [8.246, 0.084, 18.165], [6.8, 6.639, 19.746], [0.979, 6.842, 22.935], [4.946, 8.601, 21.067], [0.977, 10.343, 22.935], [8.59, 7.011, 20.573], [2.447, 10.344, 24.325], [8.993, 8.592, 24.691], [8.026, 9.064, 12.47], [2.395, 3.961, 16.642], [3.742, 1.593, 24.697], [3.708, 3.339, 22.74], [6.49, 4.809, 19.064], [6.227, 6.843, 22.938], [1.306, 5.09, 24.748], [10.364, 8.593, 23.221], [5.119, 5.09, 23.224], [9.99, 9.941, 13.968], [6.324, 5.593, 17.027], [7.849, 8.848, 20.338], [8.949, 10.343, 22.734], [4.464, 5.17, 20.998], [4.959, 1.659, 21.152], [6.553, 8.592, 24.751], [10.35, 1.575, 21.082], [4.573, 0.273, 18.742], [1.3, 1.596, 24.75], [7.822, 1.432, 20.506], [0.938, 8.358, 19.355], [1.854, 7.944, 17.493], [3.746, 5.091, 24.693], [8.993, 1.587, 24.694], [9.094, 5.86, 16.533], [6.109, 0.809, 16.458], [7.816, 1.49, 17.021], [9.89, 5.093, 21.091], [5.496, 4.967, 15.421], [4.665, 3.544, 18.885], [10.107, 2.994, 18.99], [2.318, 10.133, 14.913], [6.807, 4.748, 10.876], [10.471, 2.789, 10.608], [2.93, 5.677, 12.551], [3.374, 7.726, 13.857], [0.812, 4.89, 17.338], [0.609, 10.009, 15.539], [3.461, 3.616, 10.82], [4.323, 9.095, 14.592], [10.0, 7.425, 13.394], [6.242, 8.749, 18.299], [9.879, 7.002, 18.938], [2.603, 2.179, 17.631]]}, "structure_after_r2SCAN": {"cell_angstrom": [10.5, 10.5, 30.0], "elements": "Si O O Si Si Si Si O O Si Si O Si O O O O O O Si O O Si O O O O Si O Si O Si O O O O O O Si O O O Si O Si O Si Si O Si O Si Si O O Si O O O O O O O Si O Si O O O O O O O O O Hf Hf Hf O O O Hf O Hf O Hf O Hf Hf Hf O O O Hf O O Hf Hf O O Hf Hf O O O Hf O O Hf O O Hf O O O O O Hf Hf O O Hf O O Hf O O Hf Hf O O O O O O O O O O O Hf O O O Ba O Te O Te O O O O Ba Ba O O Te O Te O Ba O O", "tags": "00011000001101010111011001100101111101110100111110001101111001001010101012121222221222212211211211212121112211121121212211221222211121121121112211111111111111111111", "positions_angstrom": [[0.76, 0.581, 5.942], [4.452, 4.374, 8.108], [8.65, 3.185, 6.831], [3.736, 7.331, 17.405], [9.712, 6.18, 12.687], [4.683, 7.5, 6.641], [5.706, 1.906, 6.034], [0.191, 9.733, 6.649], [2.17, 0.05, 5.29], [8.631, 1.666, 6.242], [7.359, 6.3, 10.796], [2.947, 5.79, 9.668], [9.533, 9.768, 7.791], [6.483, 7.169, 11.85], [4.379, 6.017, 6.029], [8.707, 5.463, 13.813], [1.183, 1.844, 6.867], [0.143, 9.118, 11.481], [7.42, 3.777, 15.26], [6.553, 8.604, 12.576], [5.341, 3.475, 5.77], [5.127, 10.114, 9.716], [6.452, 3.705, 12.054], [3.704, 10.429, 7.544], [3.813, 7.754, 7.997], [3.955, 1.818, 9.393], [1.471, 7.904, 9.385], [9.352, 4.511, 7.435], [2.787, 3.875, 6.131], [3.306, 4.24, 9.266], [4.206, 8.718, 5.651], [9.589, 9.072, 12.682], [10.37, 10.032, 9.172], [5.828, 2.438, 11.271], [9.859, 3.247, 14.602], [6.409, 8.494, 14.215], [7.197, 1.58, 5.492], [8.892, 6.413, 11.303], [3.036, 7.41, 9.384], [7.935, 3.202, 12.661], [8.646, 0.603, 7.484], [3.684, 5.873, 16.662], [1.56, 3.396, 7.079], [2.054, 3.38, 8.624], [4.272, 2.128, 10.943], [4.712, 8.329, 16.493], [1.003, 9.296, 10.105], [8.495, 3.862, 14.033], [2.371, 10.088, 10.408], [7.62, 7.162, 7.79], [9.89, 1.242, 5.249], [4.726, 0.668, 8.575], [4.021, 9.788, 10.968], [4.602, 7.162, 18.78], [8.622, 8.436, 7.787], [0.909, 2.718, 14.29], [7.157, 6.873, 9.311], [5.198, 9.41, 12.201], [5.501, 4.257, 13.212], [9.582, 4.357, 9.031], [0.354, 4.46, 6.8], [1.186, 2.368, 12.806], [4.675, 0.869, 5.315], [4.265, 4.461, 6.484], [1.94, 3.81, 14.957], [3.661, 10.243, 5.919], [0.512, 5.335, 12.46], [8.454, 5.859, 7.206], [3.858, 0.836, 11.774], [5.608, 1.663, 7.651], [3.768, 8.087, 10.669], [6.298, 7.531, 6.903], [8.876, 4.698, 18.79], [6.996, 1.77, 24.914], [4.809, 3.506, 16.154], [5.558, 1.769, 23.388], [5.116, 2.025, 17.779], [10.814, 5.265, 23.384], [6.67, 10.518, 23.101], [9.441, 5.264, 24.852], [4.145, 7.025, 22.909], [10.808, 1.769, 23.385], [7.12, 2.7, 18.099], [5.556, 8.771, 23.394], [4.143, 10.522, 22.906], [8.144, 10.518, 24.486], [9.403, 3.509, 22.901], [4.104, 7.184, 20.76], [8.146, 7.017, 24.486], [8.147, 3.514, 24.484], [3.037, 1.572, 20.76], [3.026, 9.089, 20.443], [4.185, 8.774, 24.866], [0.933, 5.182, 19.519], [7.397, 4.174, 20.856], [9.396, 7.019, 22.901], [4.425, 10.577, 20.81], [9.509, 10.583, 20.66], [1.744, 8.77, 24.913], [2.222, 6.659, 20.194], [2.894, 7.019, 24.49], [9.149, 3.338, 20.715], [6.679, 3.518, 23.093], [10.702, 8.68, 21.228], [0.972, 1.449, 15.402], [4.223, 3.422, 20.823], [1.43, 3.517, 23.093], [7.002, 5.265, 24.914], [1.557, 1.876, 19.523], [2.435, 3.927, 20.032], [0.709, 10.495, 19.251], [2.895, 3.517, 24.487], [8.644, 0.156, 18.131], [7.405, 6.737, 19.734], [1.423, 7.019, 23.1], [5.398, 8.762, 21.222], [1.421, 10.52, 23.1], [9.068, 7.21, 20.745], [2.891, 10.52, 24.49], [9.437, 8.769, 24.856], [8.028, 9.263, 12.252], [2.726, 4.077, 16.733], [4.186, 1.77, 24.862], [4.152, 3.516, 22.905], [6.936, 4.891, 19.135], [6.671, 7.02, 23.102], [1.75, 5.266, 24.913], [10.808, 8.77, 23.386], [5.563, 5.266, 23.389], [9.923, 10.233, 13.802], [6.723, 5.59, 17.046], [8.29, 9.027, 20.516], [9.393, 10.52, 22.899], [4.942, 5.347, 21.161], [5.436, 1.806, 21.314], [6.997, 8.768, 24.916], [10.793, 1.737, 21.27], [4.954, 0.407, 18.89], [1.744, 1.772, 24.915], [8.305, 1.572, 20.522], [1.391, 8.52, 19.492], [2.311, 8.053, 17.678], [4.19, 5.268, 24.858], [9.437, 1.764, 24.859], [9.457, 5.92, 16.709], [6.399, 0.835, 16.536], [8.117, 1.521, 17.006], [10.281, 5.275, 21.197], [5.853, 4.967, 15.48], [5.091, 3.634, 19.004], [10.648, 3.188, 19.222], [2.164, 9.555, 14.406], [6.799, 4.794, 10.899], [10.435, 2.902, 10.682], [3.052, 5.559, 12.658], [3.868, 7.44, 14.04], [1.208, 5.02, 17.511], [0.682, 10.089, 15.258], [3.55, 3.648, 10.81], [4.533, 8.996, 14.657], [9.851, 7.649, 13.435], [6.664, 8.896, 18.474], [10.331, 7.112, 19.101], [2.935, 2.32, 17.77]]}, "run_times": ["melt and quench of 2 cells with the learned potential PET-MAD, 64 runs (164 atoms): 2,436 to 5,922 s each on 4 vCPUs (AMD EPYC, Intel Xeon).", "r²SCAN relaxation, 127 runs (164 atoms): 134 to 1,048 s each on 16 vCPUs (AMD EPYC, Intel Xeon).", "HSE06 single point, 4 runs (164 atoms): 400 to 877 s each on 16 vCPUs (AMD EPYC, Intel Xeon)."]}